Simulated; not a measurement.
{"formula": "Sr2YNi2GaO7", "space_group": "Ima2", "property": "band gap", "method": {"name": "HSE06, without phonons or spin–orbit coupling", "program": "dft", "known_error": "In our tests on 44 magnetic insulators of 3d metals, HSE06 missed the measured gap, mostly an edge of absorption, by 0.7 eV on average, and was usually too wide."}, "notes": ["Whether the gap is direct is judged in the zone of the magnetic cell, which is twice as large as the crystal's primitive cell and folds its bands.", "Excitations within a partly filled d shell can absorb light far below this gap.", "The remaining notes are on the crystal's structure and ground state.", "r²SCAN+U can choose the wrong magnetic order, or give one to a crystal that really has none."], "values": {"band_gap_eV": 2.61, "gap_type": "indirect", "least_direct_gap_eV": 3.11, "sizes_of_the_largest_moments_within_atomic_spheres_μB": {"Ni": 1.63}}, "structure": {"cell": {"a": 22.083, "b": 5.6, "c": 5.491}, "sites": [["Sr", "8c", 0.1491, 0.0169, 0], ["Y", "4a", 0, 0, -0.0008], ["Ni", "8c", 0.0817, 0.5005, 0.0039], ["Ga", "4b", 0.25, 0.5736, 0.9658], ["O", "4b", 0.25, 0.631, 0.6278], ["O", "8c", 0.0631, 0.2335, 0.2385], ["O", "8c", 0.0682, 0.7666, 0.7716], ["O", "8c", 0.1753, 0.0515, 0.5304]], "relaxed_in": "r²SCAN+U (U = 2.4 eV on Ni)", "starting_structure": "a calculated one from the Materials Project"}, "ground_state": {"method": "r²SCAN+U", "program": "dft", "energy_above_hull_meV_per_atom": 51, "band_gap_eV": 1.66, "magnetic_order": "antiferromagnetic"}, "run_times": {"this_property": ["HSE06 single point with band energies (52 atoms, 12 k-points, bands at 8 k-points, spin-polarised): 2.2 min on 32 vCPUs (AMD EPYC)."]}}